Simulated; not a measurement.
{"formula": "Sc2ZnIn", "space_group": "P4/mmm", "property": "plasma frequency and Fermi velocity", "method": {"name": "r²SCAN", "program": "The DFT code and BoltzTraP2 26.3.1", "known_error": "In our tests on 28 metals, its plasma frequencies missed the measured ones by 13% in the median and were mostly too high, most of all in the magnets Fe and FeSn, at 1.7 and 2.6 times the measured."}, "notes": ["BoltzTraP2 interpolated the bands from 237 irreducible k-points. The sums over the Fermi surface are at 300 K, without spin–orbit coupling. The plasma frequency is Drude's, unscreened. All electrons are taken to have one mean free path λ, which isn't calculated. Correlations that make electrons heavier are left out."], "caution": "The crystal's structure or ground state is in some doubt; see the notes after the results.", "structure": {"cell": {"a": 4.85, "c": 3.489}, "sites": [["Sc", "2e", 0, 0.5, 0.5], ["Zn", "1a", 0, 0, 0], ["In", "1c", 0.5, 0.5, 0]], "relaxed_in": "r²SCAN", "starting_structure": "a calculated one from the Alexandria database"}, "values": {"plasma_frequency_eV": 3.54, "rms_fermi_velocity_1e5_m_per_s": 3.47, "resistivity_times_mean_free_path_1e-16_ohm_m2": 15.7, "lowest_plasma_frequency_eV": 3.47, "highest_plasma_frequency_eV": 3.68, "resistivity_times_mean_free_path_along_best_axis_1e-16_ohm_m2": 14.8, "resistivity_times_mean_free_path_along_worst_axis_1e-16_ohm_m2": 16.1}, "ground_state": {"method": "r²SCAN", "program": "dft", "energy_above_hull_meV_per_atom": 35, "magnetic_order": "none"}, "notes_on_the_results": {"notes": ["The plasma frequency is 3.47 eV in the ab plane and 3.68 along c, with a root mean square of 3.54. On their own k-mesh, these sums have 0.82 states per eV and atom at the Fermi level.", "The resistivity times λ is 16.1 × 10⁻¹⁶ Ω m² in the ab plane and 14.8 along c, with a harmonic mean of 15.7.", "The remaining notes are on the crystal's structure and ground state.", "Another structure of this formula, one from Alexandria in space group P4/mmm too but with its atoms arranged differently, lies 32 meV per atom below the crystal."]}, "run_times": {"this_property": ["r²SCAN single point with band energies, 3 runs (4 atoms, 512 k-points): from 15 s (bands at 100 k-points) to 27 s (bands at 320 k-points) on 4 vCPUs (Intel Xeon), summing to 61 s.", "BoltzTraP2, band interpolation and Boltzmann transport, 2 runs (4 atoms, 4 bands): 4 s (100 irreducible k-points) and 4 s (237 irreducible k-points) on 4 vCPUs (AMD EPYC).", "Together these used 4.6 vCPU-minutes."]}}